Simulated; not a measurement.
{"formula": "Eu(SH)Br", "space_group": "P6_3mc", "property": "Bader charges", "method": {"name": "r²SCAN+rVV10, with Bader's analysis of the density", "program": "our DFT code", "known_error": "In our tests on over 100 crystals, our DFT code's and VASP's mean charges of an element differed by 0.01 e in the median, and by about 0.3 e at most, in perchlorates, where our DFT code's match a calculation with all the electrons."}, "notes": ["A Bader charge is not an oxidation state: in a salt it's usually smaller, and in an alloy it also counts how the atoms share the space.", "Our own script averages the atoms' charges, and gives any maximum of the density on a bond between two like atoms of a non-metal or metalloid to those atoms.", "The remaining notes are on the crystal's structure and ground state.", "r²SCAN can make the volume of a compound of divalent Eu 5% too small.", "r²SCAN puts europium's filled 4f states too high, so the real gap may be much wider than r²SCAN's.", "r²SCAN+rVV10 can choose the wrong magnetic order, or give one to a crystal that really has none."], "caution": "The crystal's structure or ground state is in some doubt; see the notes after the results.", "structure": {"cell": {"a": 4.569, "c": 11.417}, "sites": [["Eu", "2b", "1/3", "2/3", 0], ["H", "2a", 0, 0, 0.2201], ["S", "2a", 0, 0, 0.1025], ["Br", "2b", "1/3", "2/3", 0.3534]], "relaxed_in": "r²SCAN+rVV10", "starting_structure": "a calculated one, made by putting other elements into a structure from the Materials Project or the Crystallography Open Database and relaxing it with the learned potential PET-OMat"}, "values": {"mean_charges_e": {"Eu": 1.54, "H": 0.01, "S": -0.76, "Br": -0.79}, "mean_basin_volumes_Å3": {"Eu": 21.6, "H": 6.6, "S": 33.1, "Br": 41.0}}, "ground_state": {"method": "r²SCAN+rVV10", "program": "our DFT code", "energy_above_hull_meV_per_atom": 76, "magnetic_order": "ferromagnetic", "kind_of_order_is_decided_in_this_method": false}, "notes_on_the_results": {"notes": ["The remaining notes are on the crystal's structure and ground state.", "The magnetic order is undecided, since the lowest states are too close to rank with confidence.", "The gap depends on the order: in r²SCAN+rVV10 and on the same k-points, another state, with opposed spins and no net moment, has a gap that is 0.10 eV wider."]}, "run_times": {"this_property": ["Our DFT code, r²SCAN+rVV10 single point with Bader charges (8 atoms, 256 k-points, spin-polarised): 69 s on 4 vCPUs (Intel Xeon)."]}}